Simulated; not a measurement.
{"material": "amorphous Ge₃₄Se₄₆Te₂₀", "nominal_atomic_percent": {"Ge": 34.0, "Se": 46.0, "Te": 20.0}, "how_its_cells_were_made": "A learned potential (a NEP) cooled 6 melts of about 100 atoms (starting temperature 1200 K) at 0.7 K/ps, under 0.3 GPa, and another, PET-MAD, annealed them. VASP, in r²SCAN+rVV10 without spin, then relaxed each glass's atoms and volume at 0 K. The melts were cooled under a load, which was chosen to bring six trial glasses near their measured densities. So fast a quench leaves more disorder than a real glass has, and the composition may really crystallise or unmix.", "cells": 6, "density": {"method": "The volume that VASP's r²SCAN+rVV10 gave after the learned potential's quench.", "known_error": "It was about 4% under the measured density in 32 chalcogenide glasses and films.", "g_per_cm3": 4.6}, "thermal_conductivity": {"method": "Calculated by the harmonic theory of Allen and Feldman, in r²SCAN+rVV10 without spin, by our plane-wave PAW DFT code. That relaxed each cell's atoms again at its volume, to 0.003 eV/Å, and found its force constants by perturbation theory, at 300 eV and Γ. They were interpolated to 4×4×4 wavevectors, with the long-ranged forces of the Born charges. A mode's diffusivity sums its couplings to the others by the heat flux, and we gave that sum's delta function a Gaussian's standard deviation of 0.37 to 0.38 meV, which is four spacings of the lower half of the modes. The modes have Bose–Einstein statistics, and the structure is frozen at every temperature. Anharmonicity, the long free paths of sound waves, any electrons' heat and a film's interfaces are left out.", "known_error": "It usually reads low, and it failed its check on changes. For about 35 chalcogenide glasses and films at room temperature, it gave a median of about 0.75 of the measured value, and 0.6 to 1.15 for eight in ten. Most bulk selenides read about 0.7, as did Ge₂Sb₂Te₅, the best-measured film, while one laboratory's films and two Te-rich glasses mostly read high. It followed the changes among bulk Ge–Ga–Se glasses, but among like tellurides it did worse than assuming none. Other temperatures are unchecked, and many such glasses soften or crystallise below 600 K.", "numerical_tests": "In tests on about ten chalcogenide cells, another k-point moved the value at 300 K by up to 4%, and the recommended 500 eV by about 1% at most. Leaving out the Born charges' forces lowered it by 2 to 6%. VASP's force constants, with our own sum, gave 7% more in one cell. Twice the atoms moved GeSe₂'s by −1 ± 3%.", "cautions": ["Some of these results are doubtful; see the notes after them."], "at_300_k_w_per_m_k": 0.14, "its_standard_error_over_the_cells": 0.003, "by_cell_at_300_k_w_per_m_k": {"1": 0.142, "2": 0.142, "3": 0.134, "4": 0.13, "5": 0.144, "6": 0.149}, "thermal_diffusivity_at_300_k_mm2_per_s": 0.111, "by_temperature_w_per_m_k": {"100 K": 0.126, "150 K": 0.134, "200 K": 0.137, "250 K": 0.139, "300 K": 0.14, "400 K": 0.141, "500 K": 0.142, "600 K": 0.142}, "notes_on_the_results": {"cautions": ["In cell 4, some interpolated modes away from Γ are imaginary, and are left out."]}}, "minimum_thermal_conductivity": {"method": "Cahill and Pohl's formula, for comparison, with the speeds of sound from Voigt's averages of VASP's r²SCAN+rVV10 elastic constants. For those a learned potential proposed how the ions follow a strain.", "known_error": "It reads high. For about 35 chalcogenides, the value at 300 K was a median 1.3 times the measured one, and 1.1 to 2.1 for eight in ten. Such cells' Young's moduli average about 14% under the measured ones, so the speeds are probably a little low.", "longitudinal_and_transverse_speeds_km_per_s": [2.27, 1.27], "at_300_k_w_per_m_k": 0.27, "at_high_temperature_w_per_m_k": 0.27}, "thermodynamics": {"method": "Our harmonic sums over the same r²SCAN+rVV10 modes of our DFT code, at constant volume.", "known_error": "They weren't checked against measurements. They leave out anharmonicity, expansion, the glass transition and the configurational entropy.", "heat_capacity_j_per_g_k": {"100 K": 0.202, "150 K": 0.24, "200 K": 0.258, "250 K": 0.268, "300 K": 0.274, "400 K": 0.28, "500 K": 0.283, "600 K": 0.284}, "vibrational_entropy_at_300_k_j_per_k_and_mole_of_atoms": 41.7, "zero_point_energy_mev_per_atom": 26.2}, "vibrations": {"method": "Our sums over the same harmonic r²SCAN+rVV10 modes and Allen–Feldman diffusivities of our DFT code, with the cells pooled. A participation ratio is 1 where all atoms share a mode's energy equally.", "known_error": "They weren't checked against measurements. In four cells of various glasses, VASP's wavenumbers agreed within about 5 cm⁻¹ (root mean square). So small a cell describes the lowest band poorly, and overstates a localised mode's participation ratio.", "columns": ["per cent of the modes", "their mean diffusivity in mm²/s", "per cent of the conductivity at 300 K", "their mean participation ratio at Γ", "per cent of the infrared intensity at Γ, by the Born charges of every cell"], "by_wavenumber_per_cm": {"0 to 20": [2.5, 0.476, 11.1, 0.37, 0.2], "20 to 40": [8.6, 0.281, 22.9, 0.42, 0.9], "40 to 60": [10.9, 0.2, 20.5, 0.43, 1.5], "60 to 80": [12.0, 0.152, 17.2, 0.45, 2.9], "80 to 100": [11.0, 0.112, 11.5, 0.42, 3.8], "100 to 120": [7.1, 0.085, 5.6, 0.35, 3.9], "120 to 140": [4.9, 0.047, 2.1, 0.24, 2.9], "140 to 160": [4.1, 0.021, 0.8, 0.14, 4.1], "160 to 180": [4.1, 0.014, 0.5, 0.11, 4.3], "180 to 200": [4.7, 0.017, 0.7, 0.11, 6.2], "200 to 220": [4.5, 0.017, 0.7, 0.1, 7.6], "220 to 240": [5.1, 0.02, 0.9, 0.11, 12.6], "240 to 260": [6.2, 0.045, 2.4, 0.17, 22.3], "260 to 280": [5.3, 0.035, 1.5, 0.16, 10.8], "280 to 300": [6.1, 0.029, 1.4, 0.14, 10.5], "300 to 320": [2.9, 0.015, 0.3, 0.09, 4.8], "320 to 340": [0.2, 0.004, 0.0, 0.04, 0.7]}}, "dielectric_response": {"method": "Perturbation theory in r²SCAN+rVV10 by our DFT code, on one shifted k-point, with the ions' part from the harmonic modes at Γ. One soft mode can dominate that part in a cell, so these are medians over every cell.", "known_error": "These weren't checked against measurements, and defect levels in a quenched cell's gap can inflate them. In 99 chalcogenide cells the electronic constant was a median 6% above that of a method in VASP, and the static one 9%. In cells 2, 3 and 4, the program warned that the k-points may be too few for this response.", "electronic_dielectric_constant": 8.53, "static_dielectric_constant": 13.8, "mean_born_charges_e": {"Ge": 2.26, "Se": -1.42, "Te": -0.6}}, "run_times": ["r²SCAN+rVV10 relaxation, perturbation theory with a field and Allen–Feldman sums in our DFT code, 6 runs (100 atoms): 1,079 to 1,180 s each on 16 vCPUs (AMD EPYC)."]}